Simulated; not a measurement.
{"formula": "AuAlTe2", "space_group": "P4_2/m", "property": "electric field gradients and quadrupole couplings", "method": {"name": "r²SCAN+rVV10", "program": "dft", "known_error": "These runs use's own PAW data, which differ from the ground state's."}, "notes": ["The gradients are for atoms at rest. Vzz is the tensor's principal value of largest size. A coupling is the size of eQVzz/h, for the isotope's tabulated quadrupole moment Q (Stone, IAEA, INDC(NDS)-0833, 2021).", "Spin–orbit coupling is left out, which can move the gradients at and beside Au and Te. In our tests it moved some heavy elements' by next to nothing, and Bi's in Bi₂Se₃ by over half.", "The remaining notes are on the crystal's structure and ground state.", "The gap in r²SCAN+rVV10 is typically 20 to 30% too narrow, by our tests."], "structure": {"cell": {"a": 6.32, "c": 6.654}, "sites": [["Au", "2c", 0, 0.5, 0], ["Al", "2e", 0, 0, 0.25], ["Te", "4j", 0.2675, 0.19, 0]], "relaxed_in": "r²SCAN+rVV10", "starting_structure": "a calculated one from the Alexandria database"}, "values": {"sites": {"Au": {"Vzz_1e21_V_per_m2": -47.9, "asymmetry": 0.15, "Vzz_axis": "at right angles to c (towards a neighbouring Te)", "isotope": "197Au", "quadrupole_coupling_size_MHz": 634, "highest_NQR_line_MHz": 318}, "Al": {"Vzz_1e21_V_per_m2": -0.35, "asymmetry": 0.0, "isotope": "27Al", "quadrupole_coupling_size_MHz": 1.23, "highest_NQR_line_MHz": 0.369}, "Te": {"Vzz_1e21_V_per_m2": -6.74, "asymmetry": 0.63}}}, "ground_state": {"method": "r²SCAN+rVV10", "program": "dft", "energy_above_hull_meV_per_atom": 64, "magnetic_order": "none"}, "notes_on_the_results": {"notes": ["Among the atoms of Au, Vzz lies along 2 different directions.", "By Löwdin's projections in the DFT code, Au's d orbitals hold 9.78 electrons, and dxy + dx²−y² − (dxz + dyz)/2 − dz² is +0.15, with z along the axis of Vzz. These counts move charge from anions to cations, so they compare only between sites with like neighbours, and to about 0.03 electron. A positive imbalance makes Vzz more positive, but uneven p orbitals, which aren't counted, often outweigh it.", "The gradient at Au is less sure than the known error says. Those of linear gold(I) were 11 to 38% too small, and those of square-planar gold(III) up to 1.9 mm/s off, most of all where the measured one is near zero.", "The remaining notes are on the crystal's structure and ground state.", "Another structure of this formula, one from OQMD in space group Ibam, lies 56 meV per atom below the crystal."]}, "run_times": {"this_property": ["r²SCAN+rVV10 single point with electric field gradients (8 atoms, 144 k-points): 24 s on 4 vCPUs (Intel Xeon).", "r²SCAN+rVV10 single point (8 atoms, 144 k-points): 18 s on 4 vCPUs (AMD EPYC).", "Together these used 2.8 vCPU-minutes."]}}